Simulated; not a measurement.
{"series": "Knocking atoms off bare amorphous HfO₂, then modified (O replaced by 2 Br: 6 in the cell, or 5.0 per nm²), along the normal", "what_changes": "the kicked atoms", "about": "These values are gathered from the members' own records, and the series may have further members that aren't given here. A pair of members is compared in the methods that have both. The methods disagree on it if two put it in opposite orders, each by more than any stated margin, and it's otherwise too close to tell if one is within that margin. Signs are counted likewise. A percentage is null where the mean size is within the margin. Agreement between methods doesn't show that they're right.", "quantities": [{"quantity": "the frozen removal energy, in eV", "methods_and_checks": ["In VASP, on few k-points. The energy to take the kicked atoms far away with every atom frozen, theirs and the slab's, as single points on the r²SCAN structure. The slab and the free atoms are each neutral, and each the lowest that a few starting spins led to. The other methods start from r²SCAN's electronic states, and only rVV10 has long-range dispersion. Nothing relaxes, so it's more than a desorption energy. It can't be measured."], "members": [{"member": "Hf from atom 79, with 6 bonds to Br and O", "r²SCAN": 21.47, "r²SCAN+rVV10": 21.79, "PBEsol": 21.26, "RPBE": 19.09, "HSE06": 21.69}, {"member": "HfBr from atom 79, with 6 bonds to Br, Hf and O", "note": "Its own record lists doubts.", "r²SCAN": 18.66, "r²SCAN+rVV10": 19.18, "PBEsol": 18.39, "RPBE": 15.99, "HSE06": 18.75}, {"member": "HfBr₃ from atom 63, with 2 bonds to Br", "note": "Its own record lists doubts.", "r²SCAN": 4.91, "r²SCAN+rVV10": 5.29, "PBEsol": 4.88, "RPBE": 4.0, "HSE06": 4.82}, {"member": "HfBr₃ from atom 79, with 6 bonds to Hf and O", "note": "Its own record lists doubts.", "r²SCAN": 14.2, "r²SCAN+rVV10": 15.04, "PBEsol": 13.87, "RPBE": 11.14, "HSE06": 14.06}], "agreement": {"margin": 0.1, "all methods": {"on_each_member's_sign": {"agree": 4, "disagree": 0}, "on_each_pair's_order": {"agree": 6, "disagree": 0}}, "r²SCAN+rVV10 against r²SCAN": {"on_each_member's_sign": {"agree": 4, "disagree": 0}, "on_each_pair's_order": {"agree": 6, "disagree": 0}, "mean_difference": 0.515, "mean_absolute_difference_as_percent_of_the_mean_size": 3.5, "mean_absolute_difference_in_changes_between_members_as_percent_of_their_mean_size": 3.1}, "PBEsol against r²SCAN": {"on_each_member's_sign": {"agree": 4, "disagree": 0}, "on_each_pair's_order": {"agree": 6, "disagree": 0}, "mean_difference": -0.21, "mean_absolute_difference_as_percent_of_the_mean_size": 1.4, "mean_absolute_difference_in_changes_between_members_as_percent_of_their_mean_size": 1.8}, "RPBE against r²SCAN": {"on_each_member's_sign": {"agree": 4, "disagree": 0}, "on_each_pair's_order": {"agree": 6, "disagree": 0}, "mean_difference": -2.25, "mean_absolute_difference_as_percent_of_the_mean_size": 15.2, "mean_absolute_difference_in_changes_between_members_as_percent_of_their_mean_size": 12.4}, "HSE06 against r²SCAN": {"on_each_member's_sign": {"agree": 4, "disagree": 0}, "on_each_pair's_order": {"agree": 6, "disagree": 0}, "mean_difference": 0.02, "mean_absolute_difference_as_percent_of_the_mean_size": 0.9, "mean_absolute_difference_in_changes_between_members_as_percent_of_their_mean_size": 2.3}}}]}